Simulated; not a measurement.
{"property": "capture of carriers at a defect's level", "host": "α-Al₂O₃", "formula": "Al2O3", "space_group": "R-3c", "defect": "C on a site of Al next to a vacancy of Al", "symbol": "C_Al–v_Al", "level": "(+3/+2)", "series": ["Capture at the levels of C_Al–v_Al in α-Al₂O₃", "Capture at the (+3/+2) level of C_Al in α-Al₂O₃, alone and with a neighbouring defect", "Capture at the (+3/+2) level of v_Al in α-Al₂O₃, alone and with a neighbouring defect"], "method": "Every value is calculated by DFT, and not measured, in our plane-wave PAW DFT code. Each is under its method's name: the screened hybrid HSE06; DD-r²SCAN, which is r²SCAN with a share of 1/ε∞ = 0.322 of unscreened exact exchange; the middle-range hybrid HISS; or plain r²SCAN, whose gap is too narrow. The cell has 190 sites, on r²SCAN's lattice, with one mean-value k-point and smooth cutoffs centred on 510 eV (HSE06 and HISS) and 540 eV (DD-r²SCAN and r²SCAN). Each charge's start came from a search of many sites, shapes and spins in r²SCAN and HSE06, on an earlier build. HSE06 relaxed those starts. To find two states that a downhill path joins, one charge's structure is then given the other charge and relaxed. Each method relaxed both states at those spins, and followed each along the line through the minima, with closed shells kept unpolarised. Lower electronic states were searched for at both minima's structures, and not at the other points. The points take a looser SCF tolerance than the default, which moved a test's energy by under 0.2 meV. Where the carrier leaves its orbital on the defect, the difference of the two curves is extended as a straight line. Levels have Kumagai and Oba's correction (Phys. Rev. B 89, 195205), and count from that method's own band edges. The ions beyond the cell are added, as a second vibration that a point charge displaces, to the relaxation energies, Huang–Rhys factors, light, barriers and cross-sections. Cross-sections follow Alkauskas, Yan and Van de Walle (Phys. Rev. B 90, 075202), on each method's anharmonic curves. All take HSE06's electron–phonon coupling with the bands within 26 meV of the edge, uncorrected for the cell's charge, and a point charge's Sommerfeld factor at HSE06's harmonic mean mass. That analysis is by our own code. There is no spin–orbit coupling, dispersion term, vibrational entropy or narrowing of the gap by vibrations.", "lab_check": {"result": "This kind missed most of the marks that were set before it was compared with measurements. Only its levels passed. The figures are HSE06's, mostly for Si, Ge and GaN, and no gate oxide or silicon nitride was checked.", "levels": "Passed in HSE06 and DD-r²SCAN, and missed in the other two. 55 of 57 were found, and missed by 0.13 eV on average (10% of the gap), and by up to 0.67. DD-r²SCAN's missed by 0.13, HISS's by 0.18 and r²SCAN's by 0.28. Differences within a host missed by 0.14 eV, which is 90% of their mean size, though those over 0.2 eV had the right sign in 93% of pairs. The only three in oxides (Ga₂O₃ and ZnO) were all about 0.4 eV too shallow (34 to 71% of their depth). HSE06's gaps of GaN and AlN are 8% too narrow, and the other hybrids' 5 to 16% too wide. Oxides' gaps may be further off.", "relaxation_energies": "Missed. 20 were too large by 0.17 eV on average (53% of the measured mean), as an offset and not a factor, and the other hybrids' were larger still. In GaN about 0.07 eV of that comes from how the measured ones are defined. Changes within a host were good to 28%, and those over 0.1 eV had the right sign in 96% of pairs. Ten phonon energies were 37% too low, largely as they leave out the ions beyond the cell.", "light": "Missed. All 16 energies were too low, by 0.45 eV on average (17%; DD-r²SCAN's missed by 12% and HISS's by 11%) and by up to 1.3 in ZnO, though changes over 0.2 eV within a host all had the right sign. Ten widths in GaN were within 11% on average, but their order was unreliable.", "cross_sections": "Missed badly. 30 of 44 got a value. The 16 that release under three times their relaxation energy were off by a median factor of 10, and by up to 10⁵. The other 14 were off by a median factor of about 6,000, and by up to 10¹⁰ or more, nearly all too low, as were all 7 at attractive centres.", "barriers": "Missed. The cross-sections' own had a value for only 11, which missed by 0.02 eV on average, or as much as their size. Of the 16 classical barriers on the curves, 8 were under 0.1 eV, and the rest were 0.12 to 2.3 eV. So a high barrier or a small cross-section here doesn't show that the real capture is slow."}, "known_error": "A random sample, of 69 levels of 25 defects, was repeated in HSE06 in a cell about twice as large, at one k-point. In gaps over 2 eV the levels moved by 0.3% of the gap on average, the relaxation energies by 1.5% of their mean and the barriers by 5% of theirs. In narrower gaps those were 1.3%, 7% and 27%, the last mostly in a few cases. Cross-sections typically moved under twofold, but at worst by over 10⁵ (in Ge). By the later, fuller set of those repeats, about one in nine distances between the minima, and one in seven Huang–Rhys factors, moved by 10% or more. Searching 26 crossings in all coordinates changed their barriers by about 20% of their mean, and lowered 5 by over 0.1 eV. In a small cell, VASP's HSE06 repeated 172 sums of the two relaxation energies to 0.3% of their mean in the wider gaps, and to 0.5% in the narrower. In one more it ended in another electronic state, and was 55% higher. A barrier that rests on an extended curve is rough. Searching 61 defects again, with three times the random moves, found a lower state at 7 of their 183 stable charges (4%).", "definitions": "Q is the mass-weighted distance along the straight line from the higher charge's minimum (x = 0) to the lower's (x = 1). A charge's relaxation energy is its energy at the other's structure above its own minimum. Its phonon energy is from the cell's curvature along Q about that minimum, and its Huang–Rhys factor counts the phonons in its relaxation. A barrier on the curves is the least classical energy at which the two states meet, with the carrier at its band's edge. Tunnelling or a crossing off the line can make a real activation energy far lower, and a repulsive centre's field adds to it. Marcus's is (released − λ)²/4λ, for the mean relaxation energy λ, where the two are within twofold. A capture is inverted if it releases more than the final charge's relaxation energy. Light's energies are vertical ones, between the level and that band's edge. They're given where they lie in the gap and both charges keep the carrier on the defect, and don't show that it glows. A width is at half height, for a Gaussian. It takes one vibration along the line for all those in the cell, and so is narrower than they would give wherever soft and stiff ones both take part. A cross-section is for direct capture by many phonons alone, into one final structure, and is the coefficient over √(3kT/m), with the density-of-states mass. It leaves out capture through excited or hydrogen-like states, other vibrations, Auger capture and light, so a real one can be far larger. The carrier is taken to be in its band, though many oxides trap holes by themselves. A host's atom between the sites, with an empty site beside it, has sometimes just swung aside by about 1 Å, with its bonds whole. A small v is a vacancy.", "notes_with_values_in_HSE06_unless_they_name_another_method": ["Some of these results are doubtful; see the notes after them."], "band_gap_eV": {"HSE06": 8.11, "DD-r²SCAN": 10.15, "HISS": 9.45, "r²SCAN": 7.15}, "level_above_valence_band_eV": {"HSE06": 0.24, "DD-r²SCAN": 1.37, "HISS": 0.81, "r²SCAN": -0.41}, "distance_between_the_minima_u½Å": {"HSE06": 1.53, "DD-r²SCAN": 1.66, "HISS": 1.66, "r²SCAN": 0.93}, "longest_move_of_an_atom_Å": {"HSE06": 0.17, "DD-r²SCAN": 0.19, "HISS": 0.19, "r²SCAN": 0.08}, "part_of_each_relaxation_energy_from_ions_beyond_the_cell_eV": 0.39, "states": [{"charge": 3, "net_spin_μB": 5, "structure_in_HSE06": "One Al lies between the sites, with 6 O at 1.91 to 1.93 Å. One C lies between the sites, with 3 O at 1.28 to 1.29 Å. A 6-fold site of Al is empty, 1.85 Å from the Al and 5.19 Å from the C. A 6-fold site of Al is empty, 4.65 Å from the Al and 1.31 Å from the C. A 6-fold site of Al is empty, 2.00 Å from the Al and 1.34 Å from the C. Those two atoms are 3.34 Å apart.", "relaxation_energy_eV": {"HSE06": 1.03, "DD-r²SCAN": 1.54, "HISS": 1.45, "r²SCAN": 0.55}, "phonon_energy_meV": {"HSE06": 56, "DD-r²SCAN": 59, "HISS": 59, "r²SCAN": 46}, "Huang_Rhys_factor": {"HSE06": 15.0, "DD-r²SCAN": 23.0, "HISS": 21.0, "r²SCAN": 7.0}}, {"charge": 2, "net_spin_μB": 4, "structure_in_HSE06": "One Al lies between the sites, with 6 O at 1.90 to 1.94 Å. One C lies between the sites, with 3 O at 1.28 to 1.29 Å. A 6-fold site of Al is empty, 1.85 Å from the Al and 5.19 Å from the C. A 6-fold site of Al is empty, 4.64 Å from the Al and 1.31 Å from the C. A 6-fold site of Al is empty, 1.99 Å from the Al and 1.34 Å from the C. Those two atoms are 3.34 Å apart.", "relaxation_energy_eV": {"HSE06": 1.05, "DD-r²SCAN": 1.52, "HISS": 1.53, "r²SCAN": 0.63}, "phonon_energy_meV": {"HSE06": 59, "DD-r²SCAN": 64, "HISS": 64, "r²SCAN": 50}, "Huang_Rhys_factor": {"HSE06": 15.0, "DD-r²SCAN": 21.0, "HISS": 21.0, "r²SCAN": 8.4}}], "electron_capture": {"reaction": "C_Al–v_Al(+3) + e⁻ → C_Al–v_Al(+2)", "centre": "attractive", "energy_released_eV": {"HSE06": 7.88, "DD-r²SCAN": 8.78, "HISS": 8.63, "r²SCAN": 7.56}, "barrier_rests_on_an_extended_curve_in": "HSE06, DD-r²SCAN, HISS and r²SCAN", "barrier_on_the_curves_eV": {"HSE06": "over 2.5", "DD-r²SCAN": "over 2.5", "HISS": "over 2.5", "r²SCAN": "over 2.5"}, "Marcus's_barrier_eV": {"HSE06": "over 2.5", "DD-r²SCAN": "over 2.5", "HISS": "over 2.5", "r²SCAN": "over 2.5"}, "emitted_light_eV": {"HSE06": 6.82, "DD-r²SCAN": 7.26, "HISS": 7.1, "r²SCAN": 6.93}, "its_width_at_0_K_eV": {"HSE06": 0.56, "r²SCAN": 0.53}, "doubts_on_the_cross_section": "In HSE06 the capture releases over three times its relaxation energy, where one vibration gives far too little, and other routes usually take over. An attractive centre often captures much faster through its hydrogen-like states.", "direct_multiphonon_cross_section_at_300_K_cm²": {"HSE06": "under 1e-24", "DD-r²SCAN": "under 1e-24", "HISS": "under 1e-24", "r²SCAN": "under 1e-24"}, "in_HSE06": {"coupling_eV_per_u½Å": 0.0066, "coupling_taken_at": "C_Al–v_Al(+3)", "Sommerfeld_factor_at_300_K": 30.0}}, "hole_capture": {"reaction": "C_Al–v_Al(+2) + h⁺ → C_Al–v_Al(+3)", "centre": "repulsive", "energy_released_eV": {"HSE06": 0.24, "DD-r²SCAN": 1.37, "HISS": 0.81, "r²SCAN": -0.41}, "barrier_rests_on_an_extended_curve_in": "HISS", "barrier_on_the_curves_eV": {"DD-r²SCAN": 0.01, "HISS": 0.09}, "Marcus's_barrier_eV": {"HSE06": 0.15, "DD-r²SCAN": 0.0, "HISS": 0.08, "r²SCAN": 0.43}, "absorbed_light_that_frees_the_carrier_eV": {"HSE06": 1.29, "DD-r²SCAN": 2.89, "HISS": 2.34, "r²SCAN": 0.22}, "doubts_on_the_cross_section": "A point charge overstates the repulsion of so heavy or weakly screened a carrier.", "direct_multiphonon_cross_section_at_300_K_cm²": {"HSE06": 1.1e-22, "DD-r²SCAN": 7.6e-20, "HISS": 5.2e-21}, "its_range_among_the_hybrids_in_decades": 2.8, "in_HSE06": {"coupling_eV_per_u½Å": 0.049, "coupling_taken_at": "C_Al–v_Al(+3)", "Sommerfeld_factor_at_300_K": 5.9e-06, "coefficient_at_300_K_cm³_per_s": 9e-16, "cross_section_cm²": {"150 K": "under 1e-24", "450 K": 2.3e-21}, "its_activation_energy_near_300_K_eV": 0.2}}, "agreement_between_methods": {"the_level_lies": {"in the gap's lower half": "HSE06, DD-r²SCAN and HISS", "outside the gap": "r²SCAN"}, "the_lower_barrier_on_the_curves_is": {"the hole's": "HSE06, DD-r²SCAN, HISS and r²SCAN"}, "the_electron's_capture_is": {"inverted": "HSE06, DD-r²SCAN, HISS and r²SCAN"}, "the_hole's_capture_is": {"not inverted": "HSE06, DD-r²SCAN, HISS and r²SCAN"}, "range_of_λ_among_the_hybrids_as_percent_of_its_mean": 36}, "atoms_in_HSE06": {"orbital_that_takes_the_carrier": "By Löwdin's projections at x = 0.5 and one k-point, which can make like atoms differ, it has 55% on O13 (mostly p), 10% on O18 (mostly p) and 7% on O14 (mostly p), and 2% on the half of the atoms that is furthest from the defect.", "bonds_and_near_distances_that_change_most_Å_from_+3_to_+2": ["O13–Al2 1.997 → 1.843", "O16–Al3 1.936 → 2.087", "Al3–O13 1.924 → 1.797", "Al5–O19 1.893 → 1.995", "O13–Al5 1.887 → 1.800", "Al4–O18 2.053 → 1.970", "O4–O13 3.977 → 3.898", "O15–O13 2.687 → 2.635", "O14–O13 2.677 → 2.627"], "shortest_distances_between_a_vacancy's_neighbours_Å": ["O–O 2.22 → 2.22 (2.53 in the perfect crystal)", "O–O 2.22 → 2.22 (2.53 in the perfect crystal)", "O–O 2.22 → 2.22 (2.53 in the perfect crystal)", "O–O 2.68 → 2.63 (2.53 in the perfect crystal)", "O–O 2.69 → 2.63 (2.53 in the perfect crystal)", "O–O 2.67 → 2.66 (2.62 in the perfect crystal)"], "columns": "atom | place at x = 0, in Å from the defect's middle | move to x = 1, in Å | moments at x = 0 and 1, in μB | Bader charges likewise", "about_those_places": "The cell is periodic, and some of these atoms lie nearer to each other, or to the defect's middle, by their images in the next cell than by these places."}, "curves_in_HSE06": {"columns": "x | Q in u½Å | the cell's energy in eV above its own minimum, of C_Al–v_Al(+3) | of C_Al–v_Al(+2). Brackets mark a point that the curve leaves out, as one charge's electrons are changing their state there or before it, and a dash one that wasn't obtained.", "points": ["-1.69 | -2.59 | 2.602 | –", "-1.25 | -1.91 | 1.404 | –", "-0.82 | -1.26 | 0.604 | –", "-0.41 | -0.62 | 0.146 | (1.028)", "0.00 | 0.00 | 0.000 | 0.658", "0.25 | 0.38 | 0.053 | 0.433", "0.50 | 0.76 | 0.207 | 0.218", "0.75 | 1.15 | 0.429 | 0.059", "1.00 | 1.53 | (0.632) | 0.000", "1.39 | 2.13 | (0.897) | 0.162", "1.75 | 2.67 | – | 0.616", "2.11 | 3.23 | – | 1.415", "2.48 | 3.79 | – | 2.618"]}, "host_crystal": {"primitive_cell_Å": ["-4.7596 0.0000 0.0000", "2.3798 -4.1219 0.0000", "-2.3798 1.3740 4.3321"], "supercell_matrix": [[-2, -3, -1], [0, 2, -1], [3, 0, -1]], "nearest_image_Å": 12.7, "means_over_directions_in_r²SCAN": {"optical_permittivity": 3.1, "static_permittivity": 10.1, "mean_longitudinal_optical_phonon_meV": 108}, "masses_of_one_band_and_valley_in_HSE06": {"electron": {"density_of_states": 0.38, "harmonic_mean": 0.38}, "hole": {"density_of_states": 2.1, "harmonic_mean": 0.9}}}, "notes_on_the_results": {"notes_with_values_in_HSE06_unless_they_name_another_method": ["In C_Al–v_Al(+3), C has left its site.", "In the search for starts C_Al–v_Al(+3) had another spin within 0.1 eV, so its spin is undecided.", "In C_Al–v_Al(+2), C has left its site.", "In the search for starts C_Al–v_Al(+2) had another spin within 0.1 eV, so its spin is undecided.", "In HSE06, DD-r²SCAN and HISS the carrier changes its orbital on the defect between the minima. The curves keep to one orbital, so barriers beyond that change are less sure.", "In r²SCAN the level lies outside the gap, so one of the two charges would give up its carrier to a band."]}, "run_times": ["HSE06 relaxation and search for lower electronic states in our DFT code, 3 runs (189 atoms): 21 to 38 s each on one H100.", "HSE06 in our DFT code: both charges' relaxations, the points of both curves, and the searches for lower electronic states (189 atoms): 213 s on one H100.", "HSE06 relaxation of the perfect supercell, and band edges in the primitive cell, in our DFT code (190 atoms): 22 s on one H200.", "HSE06 electron–phonon couplings with the band edges in our DFT code (189 atoms): 145 s on one H100.", "DD-r²SCAN in our DFT code: both charges' relaxations, the points of both curves, and the searches for lower electronic states (189 atoms): 307 s on one H100.", "DD-r²SCAN relaxation of the perfect supercell, and band edges in the primitive cell, in our DFT code (190 atoms): 14 s on one H200.", "HISS in our DFT code: both charges' relaxations, the points of both curves, and the searches for lower electronic states (189 atoms): 330 s on one H100.", "HISS relaxation of the perfect supercell, and band edges in the primitive cell, in our DFT code (190 atoms): 28 s on one H200.", "r²SCAN in our DFT code: both charges' relaxations, the points of both curves, and the searches for lower electronic states (189 atoms): 822 s on 32 vCPUs (Intel Xeon 6975P-C).", "r²SCAN relaxation of the perfect supercell, and band edges in the primitive cell, in our DFT code (190 atoms): 12 s on 32 vCPUs (AMD EPYC)."]}